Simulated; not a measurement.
{"formula": "RbKFe2P2", "space_group": "P4mm", "property": "magnetic ground state among collinear orders", "method": {"name": "r²SCAN+rVV10", "program": "dft", "known_error": "On metals of V to Ni other than oxides and halides in our tests, it told rightly whether a magnet has a net moment or is an antiferromagnet in 82 of 96, made strong magnets' net moments 14% too large on average, and gave moments to 13 of 22 that have no magnetic order. Its competing phases and elements may have used any of our builds. Put on one zero, their energies agreed within 0.13 meV per atom in nine of ten, but about one magnetic run in fifty ended in another state."}, "notes": ["The moments are spins alone, and a site's is that within a sphere whose radius is about 0.4 of its atom's shortest bond.", "Plain r²SCAN's moments in the antiferromagnetic metals that we tested were about right where the measured ones are large, but 1 to 2 μB too high where those are about 2 μB or less. Plain r²SCAN also gives moments, small or large, to many metals that have no magnetic order.", "In square sheets of Fe in tetrahedra, r²SCAN gives moments that are too large, and often a gap. Real crystals with such sheets are mostly metals, with smaller moments or, as in FeSe and LiFeAs, no magnetic order."], "caution": "Some of these results are doubtful; see the notes after them.", "structure": {"cell": {"a": 3.856, "c": 11.006}, "sites": [["Rb", "1a", 0, 0, 0], ["K", "1b", 0.5, 0.5, 0.4258], ["Fe", "2c", 0.5, 0, 0.7041], ["P", "1a", 0, 0, 0.5883], ["P", "1b", 0.5, 0.5, 0.8196]], "relaxed_in": "r²SCAN+rVV10", "starting_structure": "a calculated one from the Open Quantum Materials Database"}, "values": {"magnetic_order": "antiferromagnetic", "kind_of_order_is_decided_in_this_method": true, "net_moment_μB_per_formula_unit": 0.0, "site_moments_μB": {"Fe": [2.62, -2.62]}, "list_of_orders": [{"order": "the ground state's order (spins opposed in 3/4 of the Fe–Fe pairs at 2.73 Å, half at 3.86 Å and none at 11.01 Å)", "energy_meV_per_magnetic_atom": -341}, {"order": "spins opposed in half of the Fe–Fe pairs at 2.73 Å, all at 3.86 Å and all at 11.01 Å", "energy_meV_per_magnetic_atom": -315}, {"order": "spins opposed in all of the Fe–Fe pairs at 2.73 Å, none at 3.86 Å and none at 11.01 Å", "energy_meV_per_magnetic_atom": -282}, {"order": "spins opposed in half of the Fe–Fe pairs at 2.73 Å, half at 3.86 Å and none at 11.01 Å", "energy_meV_per_magnetic_atom": -253}, {"order": "parallel spins", "energy_meV_per_magnetic_atom": 0}]}, "ground_state": {"method": "r²SCAN+rVV10", "program": "dft", "energy_above_hull_meV_per_atom": 0}, "notes_on_the_results": {"notes": ["By their coarse meshes of k-points, the list's energies can be several meV off.", "Spins are opposed in 3/4 of the Fe–Fe pairs at 2.73 Å and in half at 3.86 Å.", "This is the lowest state found from 24 collinear starts. The list's distances and energies, per Fe, are from rougher runs with fewer k-points, on one structure close to the final one. With the two compared states relaxed and with the full k-points, this state lies 233 meV per Fe below parallel spins. The list leaves out further states, from −233 up.", "Parallel spins gain 6.6 meV per Fe when they are relaxed from the opposed order's symmetrised structure and larger moments. That shifts atoms by up to 0.06 Å, and the gain includes any tilts or other moves that come with it. The comparison of the orders is with that state.", "In its magnetic order, a distortion strains the crystal by up to 1.7% and shifts atoms by up to 0.03 Å, which is averaged out in the structure that is given."]}}